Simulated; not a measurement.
{"formula": "K2CuNbS4", "space_group": "Fddd", "property": "an insulator's quasiparticle gap, with spin–orbit coupling", "method": {"name": "G₀W₀ with spin–orbit coupling, starting from the crystal as relaxed in r²SCAN+rVV10", "program": "dft", "run_in": "G₀W₀ with spin–orbit coupling", "as_run": ["G₀W₀ from r²SCAN, by the DFT code, on the structure that r²SCAN+rVV10 relaxed in the DFT code, with the screening's full dependence on frequency and without phonons. Each band edge is then moved as spin–orbit coupling moves it in r²SCAN."], "by_quantity": ["band gap, least direct gap: G₀W₀ from r²SCAN, plus r²SCAN's shift by spin–orbit coupling"], "in_general": "One step of many-body perturbation theory corrects the band edges, usually r²SCAN's. With elements beyond Ni, each then moves as spin–orbit coupling moves it in r²SCAN. Excitons and phonons are left out. On 23 heavy-atom crystals it missed measured gaps by 0.2 eV on average and 0.9 at worst, mostly too wide. Beyond those, CsF's was 0.8 too narrow. Those tests extrapolated the basis, where this calculation takes the DFT code's correction for it, and their errors needn't hold where compact d or f levels form a band edge. The DFT code calculates the quasiparticle levels, and r²SCAN's with and without the coupling. Our own scripts extrapolate the first in k-points, apply the DFT code's correction for the incomplete basis, interpolate them onto the crystal's denser bands, and add the coupling's effect.", "caveats": ["No parameter was fitted to measurement, but r²SCAN is G₀W₀'s usual start here because it came nearest to measured gaps in tests, which may have included this crystal."]}, "notes": ["G₀W₀ from r²SCAN, by the DFT code, on the structure that r²SCAN+rVV10 relaxed in the DFT code, with the screening's full dependence on frequency and without phonons. Each band edge is then moved as spin–orbit coupling moves it in r²SCAN."], "caution": "Some of these results are doubtful; see the notes after them.", "values": {"band_gap_by_G₀W₀_plus_r²SCAN's_shift_by_spin–orbit_coupling_in_eV": 3.47, "least_direct_gap_by_G₀W₀_plus_r²SCAN's_shift_by_spin–orbit_coupling_in_eV": 3.66, "excess_of_the_least_direct_gap_over_the_band_gap_by_G₀W₀_plus_r²SCAN's_shift_by_spin–orbit_coupling_in_eV": 0.19}, "structure": {"origin_choice": 2, "cell": {"a": 5.525, "b": 12.969, "c": 22.868}, "sites": [["K", "16g", 0.125, 0.125, 0.446], ["Cu", "8a", 0.125, 0.125, 0.125], ["Nb", "8b", 0.125, 0.125, 0.625], ["S", "32h", 0.1196, 0.2732, 0.9313]], "relaxed_in": "r²SCAN+rVV10", "starting_structure": "a measured one from the Crystallography Open Database"}, "notes_on_the_results": {"notes": ["Band gap in G₀W₀, with spin–orbit coupling: 3.47 eV, indirect, from a point near k = (0.48, 0.02, 0.19) to Γ. The least direct gap is 3.66 eV, at a point near k = (0.47, 0, 0). Here k is in the reciprocal axes of the conventional cell. Without the coupling the band gap is 3.47 eV. The steps and the error that follow are of that gap.", "In r²SCAN without rVV10, G₀W₀'s two edge states lie 2.21 eV apart. With bare exact exchange in place of r²SCAN's exchange and correlation they would lie 11.5 eV apart, so screening takes back 8.0 eV. The quasiparticles' weights Z are 0.72 at the top and 0.76 at the bottom.", "Convergence: 15 k-points, with the screening and the empty bands cut off at 100 eV, give an unconverged 3.35 eV between the final edge states. Extrapolating the mesh, from 9 and 15 points, changes that by −0.02 eV. The DFT code's own correction for the incomplete basis, taken from two further runs on that finer mesh, one without it and one with it and with the program's own choice of bands and screening cutoff, changes those states' separation by +0.14 eV. An edge lies between the mesh's points, where the correction is interpolated. The numerical error is about ±0.25 eV, mostly from the basis. That error's share from the basis isn't measured for this crystal, but is taken as 40% of the correction, and at least 0.25 eV.", "The compact d levels of Cu converge very slowly with the basis in GW, so where they form a band edge, the gap rests on the DFT code's correction for that basis, and may be off by a few tenths of an eV."], "on_the_method": {"caveats": ["The compact d levels of Cu converge very slowly with the basis in GW, so where they form a band edge, the gap rests on the DFT code's correction for that basis, and may be off by a few tenths of an eV.", "An edge lies between the mesh's points, where the correction is interpolated. The numerical error is about ±0.25 eV, mostly from the basis. That error's share from the basis isn't measured for this crystal, but is taken as 40% of the correction, and at least 0.25 eV."], "uncertainty_of_the_calculation": {"band gap": "0.25 eV"}}}, "run_times": {"this_calculation": ["G₀W₀@r²SCAN quasiparticle energies with their ground state (16 atoms, 9 k-points, 1,004 bands, 100 eV screening cutoff): 50 s on 4 vCPUs (Intel Xeon).", "G₀W₀@r²SCAN quasiparticle energies with their ground state (16 atoms, 15 k-points, 1,004 bands, 100 eV screening cutoff): 18 s on 16 vCPUs (AMD EPYC).", "G₀W₀@r²SCAN quasiparticle energies without the basis correction, with their ground state (16 atoms, 15 k-points, 1,004 bands, 100 eV screening cutoff): 48 s on 16 vCPUs (Intel Xeon).", "G₀W₀@r²SCAN quasiparticle energies with the basis correction, with their ground state (16 atoms, 15 k-points, 584 bands, 101 eV screening cutoff): 47 s on 16 vCPUs (Intel Xeon).", "r²SCAN+rVV10 single point with band energies, 2 runs (16 atoms, 20 k-points): 7 s (bands at 4 k-points) and 10 s (bands at 5 k-points) on 4 vCPUs (Intel Xeon).", "r²SCAN single point (16 atoms, 20 k-points): 14 s on 4 vCPUs (Intel Xeon).", "r²SCAN single point (16 atoms, 160 k-points): 7 s on 16 vCPUs (AMD EPYC).", "r²SCAN single point with band energies (16 atoms, 20 k-points, bands at 44 k-points): 7 s on 16 vCPUs (AMD EPYC).", "r²SCAN single point with band energies, 3 runs (16 atoms, 20 k-points): from 7 s (bands at 3 k-points) to 12 s (bands at 27 k-points) on 4 vCPUs (Intel Xeon), summing to 27 s.", "r²SCAN+SOC single point with band energies (16 atoms, 20 k-points, with a search for the band edges over many further k-points): 22 s on 16 vCPUs (Intel Xeon).", "Together these used 47 vCPU-minutes."]}}